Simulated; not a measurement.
{"material": "amorphous SiO₂/largely crystalline HfO₂ with an oxide layer of 50% Sc and 50% Y", "family": "dipole layers between amorphous silica and largely crystalline hafnia", "design": {"dopant": "Y", "codopant": "Sc", "share": 50}, "added_cations_1e14_per_cm2": {"Sc": 3.63, "Y": 3.63}, "method": "Learned potentials made this structure. NEP89 quenched the two films, and PET-MAD relaxed them, and then, with every mass set to 25 u, melted the middle of the stack at 5000 K, held it at 3200 K for 4.5 ps, cooled it to 1400 K in 9 ps and then to 100 K, and relaxed it. r²SCAN at 500 eV (PAW, Γ point, dipole correction) then relaxed it for up to 12 steps, towards 0.12 eV/Å. Atoms tagged 0 stayed where the potentials put them, and those tagged 2 moved as one body. The undoped stacks' and crystalline oxides' values were calculated beforehand in the DFT code, with the same PAW files. A threshold shift is the vacuum step of a blank, which is the same stack with a layer of HfO₂, less this stack's.", "check_against_measurements": "This method missed its check: for six elements, differences between mean shifts were 0.32 V off, where 0.25 was allowed and predicting no change gives 0.44. That supports a large change's direction, and not its size. The other quantities are unchecked. Measured with Sc alone, in other stacks: −0.05 V for a whole film of its oxide, with fixed charge taken out (Adachi et al., ECS Transactions 11(4), 157, 2007). Measured with Y alone, in other stacks: −0.14 V for 0.1 nm of its oxide, and −0.22 V for 0.7 nm (Zheng et al., IEEE Transactions on Electron Devices, 2022).", "limits": "There is no silicon channel, gate metal or fixed charge, and the layer was put at the interface by hand. The potentials have no explicit long-range electrostatics. PET-MAD's energies favour large dipoles more than r²SCAN's do, so it probably exaggerates differences between layers. The slab's free faces can set its gap. The melt's height is fixed by an assumed volume for each oxide, which the added thickness mostly repeats.", "note": "This is one small glass. Its step scatters from glass to glass by 0.6 to 1.2 V, depending on the layer, so only the mean of many is a prediction. A state's shares are as the DFT code divides it among the atoms, and another division would give other shares.", "zero_of_the_shifts": "The blank only adds HfO₂ to HfO₂, which should shift nothing, yet its vacuum step lies 0.26 ± 0.05 V from that of the stack with no layer, for an unknown cause. So the zero of these shifts is unsure by about that much, and those from the blank were mostly more negative than the measured ones.", "threshold_shift_of_all_cells_V": {"mean": -0.287, "standard_error": 0.081, "cells": 128, "mean_from_the_stack_with_no_layer": -0.023}, "r2SCAN": {"vacuum_step_hafnia_less_silica_eV": -1.932, "slab_gap_eV": 3.711, "highest_filled_state_shares": {"Si": 0.04, "O": 0.95, "Hf": 0.0, "Sc": 0.01, "Y": 0.0}, "lowest_empty_state_shares": {"Si": 0.0, "O": 0.41, "Hf": 0.52, "Sc": 0.07, "Y": 0.0}, "threshold_shift_V": 0.238, "largest_force_left_eV_per_angstrom": 3.0, "dopants": {"Sc": {"effective_coordination_number": 4.89, "oxygen_bond_angstrom": 2.074, "share_of_its_oxygens_on_Si": 0.59, "share_of_its_oxygens_on_Hf": 0.41}, "Y": {"effective_coordination_number": 5.6, "oxygen_bond_angstrom": 2.268, "share_of_its_oxygens_on_Si": 0.5, "share_of_its_oxygens_on_Hf": 0.5}}, "Si_O_Si_bridges": 41, "oxygens_on_one_Si": 14, "O_O_bonds": 0}, "structure_from_the_learned_potentials": {"cell_angstrom": [10.5, 10.5, 29.0], "elements": "Si O O O O O Si O O O O O Si Si O Si O O O Si O O O Si O Si Si Si O O Si Si O Si Si Si O O O Si Si O Si O O Si O O O O O Si O Si O O O O Si O Si O Si O O O O O O O O O O O O O O O Hf Hf O O O O O Hf Hf Hf Hf O O O O O O O Hf O Hf Hf O Hf O Hf Hf O O O O O Hf O O O O O O Hf O O O Hf O O Hf Hf O Hf O O Hf O Hf Hf O Hf O O O O O O Hf Hf O O Sc O O Y Sc Y O Y O O Y O Sc O O Sc O O", "tags": "11011111001111111000010010000111011000100000100000101010101000101110011111122212122121211121221121222221222111211212211212111112221221221112221111111111111111111111", "positions_angstrom": [[9.813, 1.786, 11.789], [1.122, 5.371, 13.026], [5.498, 1.942, 7.781], [0.908, 7.954, 15.214], [2.138, 10.462, 14.042], [3.789, 7.753, 9.899], [2.556, 6.87, 9.424], [2.68, 2.447, 14.334], [8.62, 5.064, 6.681], [3.021, 6.167, 7.988], [3.934, 1.101, 12.514], [9.71, 5.045, 11.208], [5.054, 8.537, 10.557], [6.834, 2.254, 12.466], [0.173, 7.687, 12.078], [9.356, 3.994, 15.272], [6.137, 3.675, 12.89], [2.45, 4.68, 5.778], [6.457, 4.384, 8.01], [3.416, 8.642, 6.242], [3.221, 0.674, 7.421], [8.271, 5.917, 9.248], [1.993, 8.897, 7.038], [6.089, 3.212, 6.959], [8.904, 2.437, 15.352], [8.752, 9.887, 7.303], [2.376, 6.126, 6.473], [6.188, 8.374, 7.793], [5.011, 3.895, 5.955], [3.731, 1.822, 9.904], [1.509, 6.783, 12.137], [4.592, 1.053, 11.054], [9.232, 0.253, 6.004], [8.575, 6.091, 10.796], [10.254, 4.521, 12.648], [0.744, 7.982, 7.565], [3.233, 3.182, 7.774], [9.786, 8.64, 7.476], [1.14, 7.634, 9.088], [7.53, 5.58, 7.797], [8.826, 3.444, 6.582], [0.48, 1.343, 7.621], [0.002, 1.269, 6.062], [3.533, 9.895, 5.212], [2.106, 6.082, 10.783], [3.462, 3.5, 6.174], [7.404, 2.807, 6.111], [4.726, 8.61, 7.176], [8.807, 0.345, 8.623], [3.287, 2.171, 5.268], [6.034, 1.745, 11.142], [3.953, 1.818, 8.323], [9.22, 8.901, 20.166], [2.821, 0.724, 5.815], [2.463, 7.73, 13.03], [9.991, 2.781, 5.655], [8.35, 2.476, 11.873], [9.069, 2.975, 8.124], [5.467, 4.656, 14.032], [6.768, 6.92, 7.375], [9.789, 1.638, 8.682], [0.836, 6.633, 6.635], [3.385, 1.006, 14.016], [7.237, 9.408, 7.129], [4.621, 10.082, 10.466], [10.263, 1.738, 10.226], [0.254, 2.973, 12.523], [3.229, 7.18, 5.561], [1.272, 0.677, 5.301], [7.812, 6.908, 11.836], [6.907, 1.138, 13.604], [6.224, 8.402, 9.406], [0.164, 8.092, 17.797], [6.428, 5.902, 14.322], [3.8, 6.832, 17.994], [10.104, 5.339, 23.739], [2.047, 5.345, 23.778], [7.615, 3.597, 21.97], [4.841, 0.081, 19.66], [0.899, 0.09, 23.359], [1.449, 10.26, 18.754], [10.141, 3.589, 21.782], [2.048, 8.839, 23.778], [8.721, 5.114, 16.272], [4.849, 5.351, 23.72], [10.206, 0.174, 19.674], [3.479, 8.844, 22.244], [10.46, 3.702, 19.643], [4.886, 7.237, 19.489], [3.076, 9.052, 16.502], [4.85, 1.85, 23.722], [3.799, 8.848, 20.195], [10.141, 7.091, 21.782], [4.89, 7.096, 21.761], [5.645, 8.994, 18.481], [3.675, 1.851, 20.128], [8.732, 5.347, 22.266], [2.499, 5.53, 16.166], [8.732, 1.847, 22.266], [0.899, 7.092, 23.36], [7.617, 7.099, 21.97], [6.14, 0.099, 23.354], [4.849, 8.848, 23.718], [4.958, 9.699, 16.563], [0.901, 3.591, 23.361], [2.361, 0.091, 21.96], [4.889, 3.594, 21.765], [4.1, 0.721, 17.88], [6.488, 3.394, 17.918], [3.687, 5.192, 20.045], [6.142, 3.598, 23.353], [9.035, 3.407, 18.252], [1.587, 1.146, 16.638], [7.289, 5.349, 23.783], [6.217, 1.595, 19.673], [2.364, 3.594, 21.963], [10.104, 8.847, 23.738], [7.802, 5.043, 18.229], [8.39, 6.95, 18.066], [2.051, 1.84, 23.778], [5.278, 8.406, 15.128], [6.142, 7.099, 23.35], [1.34, 3.536, 18.15], [8.915, 5.294, 20.022], [2.57, 5.212, 18.156], [7.796, 1.74, 18.384], [4.469, 0.763, 15.206], [3.48, 1.844, 22.246], [7.292, 1.85, 23.788], [7.613, 0.1, 21.972], [5.093, 3.598, 19.61], [7.289, 8.85, 23.784], [3.48, 5.346, 22.246], [2.274, 1.739, 18.433], [2.361, 7.094, 21.959], [8.731, 8.85, 22.264], [6.142, 5.487, 19.359], [0.886, 1.906, 19.945], [0.882, 5.688, 19.292], [4.888, 0.097, 21.765], [10.109, 1.841, 23.734], [10.14, 0.087, 21.779], [9.897, 7.16, 19.432], [1.168, 9.592, 16.765], [3.849, 3.432, 18.001], [6.612, 0.78, 16.81], [2.373, 4.376, 14.572], [5.447, 8.152, 12.038], [8.867, 1.767, 20.169], [9.383, 7.339, 16.015], [0.68, 9.104, 13.514], [8.078, 0.279, 15.127], [5.218, 3.716, 15.33], [3.28, 7.348, 15.03], [10.242, 10.18, 15.348], [9.171, 0.362, 17.963], [0.588, 1.649, 14.737], [9.124, 4.704, 13.782], [5.126, 2.331, 16.583], [8.094, 8.528, 14.751], [3.966, 5.3, 13.747], [6.662, 7.65, 13.529], [10.1, 0.521, 12.75], [0.482, 3.864, 15.286]]}, "structure_after_r2SCAN": {"cell_angstrom": [10.5, 10.5, 29.0], "elements": "Si O O O O O Si O O O O O Si Si O Si O O O Si O O O Si O Si Si Si O O Si Si O Si Si Si O O O Si Si O Si O O Si O O O O O Si O Si O O O O Si O Si O Si O O O O O O O O O O O O O O O Hf Hf O O O O O Hf Hf Hf Hf O O O O O O O Hf O Hf Hf O Hf O Hf Hf O O O O O Hf O O O O O O Hf O O O Hf O O Hf Hf O Hf O O Hf O Hf Hf O Hf O O O O O O Hf Hf O O Sc O O Y Sc Y O Y O O Y O Sc O O Sc O O", "tags": "11011111001111111000010010000111011000100000100000101010101000101110011111122212122121211121221121222221222111211212211212111112221221221112221111111111111111111111", "positions_angstrom": [[9.612, 1.266, 11.648], [0.707, 4.828, 12.845], [5.498, 1.942, 7.781], [0.462, 7.294, 14.899], [1.799, 9.853, 13.7], [3.768, 7.162, 10.125], [2.449, 6.628, 9.433], [2.331, 1.786, 14.427], [8.62, 5.064, 6.681], [3.021, 6.167, 7.988], [3.614, 0.894, 12.432], [9.336, 4.489, 11.116], [4.82, 8.292, 10.557], [6.603, 1.54, 12.311], [-0.436, 6.911, 11.547], [8.954, 3.3, 15.13], [5.781, 2.942, 12.587], [2.45, 4.68, 5.778], [6.457, 4.384, 8.01], [3.416, 8.642, 6.242], [3.221, 0.674, 7.421], [8.35, 5.993, 9.213], [1.993, 8.897, 7.038], [6.089, 3.212, 6.959], [8.571, 1.732, 15.25], [8.752, 9.887, 7.303], [2.376, 6.126, 6.473], [6.188, 8.374, 7.793], [5.011, 3.895, 5.955], [3.704, 1.64, 9.883], [1.001, 6.138, 11.811], [4.259, 0.603, 10.986], [9.232, 0.253, 6.004], [8.689, 6.053, 10.792], [9.825, 3.945, 12.542], [0.744, 7.982, 7.565], [3.233, 3.182, 7.774], [9.786, 8.64, 7.476], [1.176, 7.621, 9.097], [7.53, 5.58, 7.797], [8.826, 3.444, 6.582], [0.48, 1.343, 7.621], [0.002, 1.269, 6.062], [3.533, 9.895, 5.212], [1.764, 5.573, 10.495], [3.462, 3.5, 6.174], [7.404, 2.807, 6.111], [4.726, 8.61, 7.176], [8.807, 0.345, 8.623], [3.287, 2.171, 5.268], [5.857, 0.804, 11.061], [3.953, 1.818, 8.323], [8.809, 8.158, 19.899], [2.821, 0.724, 5.815], [1.844, 7.206, 12.681], [9.991, 2.781, 5.655], [8.099, 1.82, 11.687], [9.069, 2.975, 8.124], [5.109, 3.946, 13.715], [6.768, 6.92, 7.375], [9.789, 1.638, 8.682], [0.836, 6.633, 6.635], [3.024, 0.409, 13.85], [7.237, 9.408, 7.129], [3.916, 9.645, 10.496], [10.305, 1.598, 10.203], [-0.075, 2.422, 12.567], [3.229, 7.18, 5.561], [1.272, 0.677, 5.301], [7.483, 6.45, 11.807], [6.716, 0.543, 13.548], [6.017, 8.447, 9.412], [-0.25, 7.326, 17.518], [6.02, 5.222, 13.983], [3.357, 6.12, 17.807], [9.693, 4.588, 23.478], [1.636, 4.594, 23.517], [7.204, 2.846, 21.709], [4.453, -0.653, 19.406], [0.488, -0.662, 23.098], [1.023, 9.497, 18.513], [9.731, 2.838, 21.52], [1.637, 8.087, 23.517], [8.26, 4.374, 16.122], [4.438, 4.6, 23.459], [9.77, -0.574, 19.404], [3.069, 8.093, 21.983], [10.082, 2.984, 19.39], [4.507, 6.531, 19.236], [2.634, 8.318, 16.222], [4.439, 1.099, 23.461], [3.398, 8.117, 19.942], [9.73, 6.34, 21.521], [4.479, 6.345, 21.5], [5.259, 8.26, 18.243], [3.253, 1.106, 19.867], [8.321, 4.596, 22.005], [2.138, 4.893, 15.888], [8.321, 1.096, 22.005], [0.489, 6.34, 23.1], [7.206, 6.348, 21.71], [5.729, -0.652, 23.092], [4.438, 8.097, 23.457], [4.539, 8.957, 16.324], [0.49, 2.839, 23.1], [1.95, -0.66, 21.699], [4.478, 2.843, 21.504], [3.664, -0.04, 17.633], [6.082, 2.664, 17.693], [3.244, 4.391, 19.787], [5.731, 2.847, 23.092], [8.635, 2.677, 18.057], [1.152, 0.377, 16.423], [6.878, 4.598, 23.522], [5.795, 0.872, 19.444], [1.953, 2.843, 21.702], [9.694, 8.096, 23.477], [7.38, 4.311, 18.048], [7.974, 6.218, 17.859], [1.64, 1.089, 23.517], [4.808, 7.62, 14.928], [5.731, 6.347, 23.089], [0.961, 2.792, 17.906], [8.527, 4.565, 19.801], [2.187, 4.485, 17.9], [7.373, 1.018, 18.152], [4.134, 0.012, 14.967], [3.07, 1.092, 21.985], [6.881, 1.099, 23.527], [7.202, -0.651, 21.711], [4.661, 2.85, 19.353], [6.878, 8.099, 23.523], [3.069, 4.595, 21.985], [1.86, 0.98, 18.198], [1.95, 6.343, 21.698], [8.32, 8.098, 22.003], [5.711, 4.746, 19.154], [0.449, 1.158, 19.68], [0.481, 4.953, 19.015], [4.477, -0.654, 21.504], [9.698, 1.09, 23.473], [9.729, -0.664, 21.518], [9.492, 6.421, 19.187], [0.74, 8.84, 16.512], [3.457, 2.699, 17.701], [6.18, 0.047, 16.639], [1.969, 3.716, 14.33], [5.234, 8.072, 12.057], [8.426, 0.967, 19.916], [8.976, 6.545, 15.787], [0.267, 8.551, 13.213], [7.728, -0.44, 15.075], [4.934, 3.01, 15.037], [2.815, 6.691, 14.683], [9.909, 9.508, 14.998], [8.765, -0.363, 17.65], [0.215, 1.01, 14.573], [8.699, 4.082, 13.68], [4.73, 1.644, 16.295], [7.668, 7.843, 14.734], [3.57, 4.553, 13.449], [6.303, 7.056, 13.364], [9.907, -0.098, 12.441], [0.08, 3.254, 15.144]]}, "run_times": ["melt and quench of 2 cells with the learned potential PET-MAD, 64 runs (164 atoms): 2,066 to 5,312 s each on 4 vCPUs (AMD EPYC, Intel Xeon).", "r²SCAN relaxation, 128 runs (164 atoms): 88 to 698 s each on 16 vCPUs (AMD EPYC, Intel Xeon).", "HSE06 single point, 4 runs (164 atoms): 453 to 908 s each on 16 vCPUs (AMD EPYC, Intel Xeon)."]}